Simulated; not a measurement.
{"formula": "K3NaTh2O6", "space_group": "C2/c", "property": "point defect", "of": {"defect": "interstitial H"}, "method": {"name": "HSE06 supercell at one k-point, with the atoms held where r²SCAN left them after a search in PBEsol, and corrected for its size", "program": "VASP 6.6.1, with our DFT code for the band gap and the permittivities, and pydefect 0.10.1 for the correction", "known_error": "Hydrogen's levels were 0.09 eV from measured ones on average in eight semiconductors, though in wide gaps it came out deep where a shallow state is also seen."}, "notes": ["Charges from +1 to −1 were calculated, in a supercell of 72 atoms whose images lie 10.9 Å apart. There, at one mean-value k-point, away from Γ, VASP relaxed eleven defect structures with PBEsol, and then, with r²SCAN, the best at each charge that the defect held. A relaxation stops, often at its first step in the second functional, once it is predicted to gain under 4 meV more in the first or 8 meV in the second, and that gain is counted. One that runs out of steps may have up to 50 meV left. The size correction (after Kumagai and Oba) uses a static permittivity of 8.9 to 14.8 by axis.", "Only its likeliest places were calculated, so a lower one may have been missed. Only the nearest neighbours are listed, so longer bonds may be left out.", "The remaining notes are on the crystal's structure and ground state.", "The gap in r²SCAN is typically 20 to 30% too narrow, by our tests.", "With spin–orbit coupling a gap in r²SCAN is usually too narrow, so it needn't be nearer the real one than the gap without."], "caution": "Some of these results are doubtful; see the notes after them.", "values": {"host_band_gap_eV": 5.26, "stable_charges": [1, -1], "transition_levels": [{"charges": "+1/-1", "above_valence_band_eV": 3.68, "below_conduction_band_eV": 1.58}]}, "structure": {"cell": {"a": 6.292, "b": 10.904, "c": 12.613, "beta": 99.54}, "sites": [["K", "4c", 0.25, 0.25, 0], ["K", "8f", 0.2326, 0.0776, 0.4998], ["Na", "4e", 0, 0.9164, 0.25], ["Th", "4e", 0, 0.2506, 0.25], ["Th", "4e", 0, 0.5833, 0.25], ["O", "8f", 0.0991, 0.4166, 0.1517], ["O", "8f", 0.151, 0.2671, 0.6521], ["O", "8f", 0.1503, 0.0995, 0.1527]], "relaxed_in": "r²SCAN", "starting_structure": "a measured one from the Crystallography Open Database"}, "ground_state": {"method": "r²SCAN", "program": "our DFT code", "energy_above_hull_meV_per_atom": 3, "magnetic_order": "none"}, "notes_on_the_results": {"notes": ["VASP then ran HSE06 on four of the defect's structures and on the perfect cell, with the atoms held. Those are the states that were stable in r²SCAN or might become so, and the hybrid hasn't tested any other charge. The valence-band top is the perfect cell's highest level, moved by r²SCAN's step from its k-point to the true top, and the gap of 5.3 eV is HSE06's by our DFT code. These values leave out spin–orbit coupling, which narrows the ground state's gap by 0.22 eV.", "As the Fermi level rises through the gap, the defect's charge goes from +1 to −1. (+1/−1) lies 3.68 eV above the valence-band top and 1.58 eV below the conduction-band bottom. It takes more than one electron at once (negative U), and there the charge 0 lies 1.16 eV higher.", "Counting from the valence-band top, the study from r²SCAN's energies, in the same gap, has (+1/−1) at 3.58 eV.", "At a charge of +1, it has 1 O at 0.97 Å. At a charge of −1, it has 1 Th at 2.22 Å, 3 K at 2.32 Å and 3 O at 2.57 Å.", "HSE06 often makes so wide a gap too narrow, by a few tenths of an eV or, in the widest, by over 2 eV, so levels may lie further from one edge or both than is given, and one just inside the true gap may be missed."]}, "run_times": {"this_property": ["Our DFT code, r²SCAN single point (24 atoms, 30 k-points): 11 s on 4 vCPUs (AMD EPYC).", "Our DFT code, HSE06 single point with band energies (24 atoms, 12 k-points, bands at 1 k-point): 1.8 min on 16 vCPUs (Intel Xeon).", "Our DFT code, r²SCAN single point with band energies (24 atoms, 50 k-points, bands at 4 k-points): 15 s on 16 vCPUs (Intel Xeon).", "Our DFT code, r²SCAN DFPT Γ-point phonons, permittivity and Born charges with their ground state (24 atoms, 30 k-points, further k-points of its own for the field's response): 64 s on 16 vCPUs (AMD EPYC).", "pydefect, finite-size charge corrections, 19 runs: 1 to 4 s each on 4 vCPUs (AMD EPYC), summing to 43 s.", "Its runs, timed or not, include those on the perfect crystal, and the semilocal search for the defect's structures."]}}